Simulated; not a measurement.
{"formula": "ZrVCr", "space_group": "Imma", "property": "orbital make-up of the electronic states", "method": {"name": "r²SCAN, with Löwdin's projections of the states", "program": "our DFT code", "known_error": "In our tests on 61 crystals, our DFT code and VASP agreed within 0.05 eV on a centre and 1 point on a share nine times in ten, but another choice of orbitals often changes a share by 10 to 60% of itself, and typically moves a centre by 0.1 eV, or by 0.3 for an early metal's d and 0.7 for a metal's p."}, "notes": ["Our DFT code projects the states on free atoms' orbitals, made orthogonal by Löwdin's method, and our own script averages over energy, so counts and shares are approximate.", "A shell's centre is the mean energy of the middle 80% of its filled states, over all its element's atoms, and its marks are the means around their 10% and 90% points. Its count includes its share of the bonds, so a formally empty shell has one too.", "Energies are from the Fermi level, and states are counted down to −17 eV. A shell may have gaps between its marks, so its centre is a mean and needn't be a level. Weight in a distant band can pull a mark far out, and the centre too.", "Densities of states are of both spins, and are converged to about 5%, except beside narrow peaks and in dips. Those at the Fermi level are averaged over about 0.1 eV, so beside a steep edge they take in its tail.", "The rest of the states lies in shells that aren't named, such as most elements' outer s, or in no orbital, as between the atoms. Most metals' empty p shells aren't projected on, so their neighbours' counts and shares take in part of that weight.", "The remaining notes are on the crystal's structure and ground state.", "r²SCAN puts the magnetic metals Cr, Fe and Co too low in energy beside many of their compounds, so one that has been made can seem unstable, most of all where that element is among its competing phases.", "r²SCAN can give a metal moments that are too large, or that the real one lacks, and can choose the wrong order."], "caution": "The crystal's structure or ground state is in some doubt; see the notes after the results.", "structure": {"cell": {"a": 5.102, "b": 5.178, "c": 7.487}, "sites": [["Zr", "4e", 0, 0.25, 0.6259], ["V", "4a", 0, 0, 0], ["Cr", "4c", 0.25, 0.25, 0.25]], "relaxed_in": "r²SCAN", "starting_structure": "a calculated one from the Alexandria database"}, "values": {"filled_shells": {"Zr 4d": {"electrons_per_atom": 3.1, "centre_eV": -1.36, "lower_mark_eV": -3.1, "upper_mark_eV": -0.3}, "V 3d": {"electrons_per_atom": 3.9, "centre_eV": -1.18, "lower_mark_eV": -2.8, "upper_mark_eV": -0.2}, "Cr 3d": {"electrons_per_atom": 5.1, "centre_eV": -1.77, "lower_mark_eV": -2.9, "upper_mark_eV": -0.6}}, "states_at_the_fermi_level_per_eV_per_atom": 1.21, "mean_states_per_eV_per_atom_in_ranges_from_the_fermi_level": {"−1.5 to 0 eV": 1.63, "−0.3 to 0 eV": 1.5, "0 to 0.3 eV": 0.9, "0 to 1.5 eV": 1.02}, "shares_at_the_fermi_level_percent": {"V 3d": 35, "Zr 4d": 28, "Cr 3d": 21, "the rest": 16}, "states_at_the_fermi_level_per_eV_per_atom_of_its_element": {"Zr 4d": 1.01, "V 3d": 1.26, "Cr 3d": 0.77}}, "ground_state": {"method": "r²SCAN", "program": "our DFT code", "energy_above_hull_meV_per_atom": 66, "magnetic_order": "antiferromagnetic"}, "notes_on_the_results": {"notes": ["Within 1.5 eV of the Fermi level the density of states, per eV and atom and averaged over about 0.1 eV, is highest (1.98) at −1.15 eV. It stays above half of that from −2.18 to +0.13 eV, which reaches beyond those 1.5 eV. Within 1.5 eV of the Fermi level it is lowest (0.38) at +0.40 eV.", "The remaining notes are on the crystal's structure and ground state.", "In its magnetic order, a distortion strains the crystal by up to 0.2%, which is averaged out in the structure that is given."]}, "run_times": {"this_property": ["Our DFT code, r²SCAN single point with density of states (6 atoms, 10×10×10 k-mesh, 18×18×18 k-mesh for the density of states, spin-polarised): 3.0 min on 16 vCPUs (AMD EPYC)."]}}